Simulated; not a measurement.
{"formula": "YAg4Zn", "space_group": "C2/m", "property": "optical response and colour of a metal", "method": {"name": "r²SCAN", "program": "dft", "known_error": "In our tests on 21 metals, its reflectance near 633 nm missed the measured one by 4 percentage points in the median, but by 19 to 28 in copper, TiN and AuAl₂, and in an earlier test by 38 in VN."}, "notes": ["The spectrum is that of independent particles, without local fields or spin–orbit coupling. The free electrons' damping isn't calculated, but taken as 0.1 eV. The transitions between bands are smeared by 0.1 eV, and their lifetimes, which would smooth peaks and dips, are left out.", "A reflectance is a flat surface's at normal incidence, and the colour is that of its mirror reflection in daylight. They and ε are means over polarisations. The film is free-standing and has that mean ε, and the sunlight is AM1.5G. The sphere is far smaller than the wavelength, and a value for a range is a mean over photon energy.", "r²SCAN puts the filled d bands of Ag too high, so any transitions from them begin too low, in a true metal by some tenths of an eV.", "The lowest plasmon is taken as the first energy at which ε₁ rises through zero with an ε₂ under 2, or under 5 if that zero is sharp. The strongest peak of energy loss can lie far higher. Over 8 eV ε₁ often grazes zero, so the plasmon can be many eV wide, and another zero could have counted. Its energy hasn't been tested against measurement."], "structure": {"cell": {"a": 13.155, "b": 6.932, "c": 5.295, "beta": 108.63}, "sites": [["Y", "4i", 0.2135, 0, 0.1523], ["Ag", "4g", 0, 0.1978, 0], ["Ag", "4i", 0.3257, 0, 0.7443], ["Ag", "8j", 0.1158, 0.197, 0.5759], ["Zn", "4i", 0.4644, 0, 0.2495]], "relaxed_in": "r²SCAN", "starting_structure": "a calculated one from the Alexandria database"}, "values": {"unscreened_plasma_energy_of_free_electrons_eV": 3.95, "least_unscreened_plasma_energy_over_polarisations_eV": 3.42, "polarisation_of_plasmon_and_onset": "in the direction in which the crystal conducts best", "lowest_plasmon_eV": 9.44, "interband_onset_eV": null, "reflectance_percent": {"450 nm": 56, "550 nm": 61, "633 nm": 63, "650 nm": 64}, "permittivity_at_633_nm": {"ε1": -7.5, "ε2": 18}, "interband_ε2": {"0.5 eV": 91, "0.75 eV": 56, "1 eV": 35, "1.25 eV": 26, "1.5 eV": 21, "2 eV": 17, "3 eV": 9.9, "5 eV": 5.2}, "plasmonic_quality_−ε1/ε2_at_633_nm": 0.43, "colour_CIELAB": {"L*": 82, "a*": 0, "b*": 5, "C*": 5}, "sunlight_absorbed_by_an_opaque_piece_percent": 35, "daylight_through_a_10_nm_film_percent": 27, "width_of_hyperbolic_range_eV": 0.0, "absorption_of_a_small_sphere_in_water_um2_per_um3": {"400 to 700 nm": 21, "700 to 1350 nm": 4.9}, "mean_interband_ε2_from_800_to_2500_nm": 41}, "ground_state": {"method": "r²SCAN", "program": "dft", "energy_above_hull_meV_per_atom": 84, "magnetic_order": "none"}, "notes_on_the_results": {"notes": ["The free electrons' plasma energy is 3.95 eV (4.4 along b, 4.0 nearly perpendicular to the ab plane and 3.4 at 5° from a). The plasmon is given for light polarised in the direction in which the crystal conducts best. With the transitions between bands, the lowest plasmon lies at 9.44 eV, where that polarisation's ε₁ rises through zero and ε₂, with the free electrons' part, is 1.4.", "For light polarised in the direction in which the crystal conducts best, the ε₂ of the transitions between bands is already over 1 at 0.3 eV, the lowest energy that is looked at, so no onset is given. A clear window, in which it stays under 1 just above the plasmon, is looked for only where the plasmon lies under 5 eV.", "At 633 nm, by axis, ε is −11 + 13i along b, −10 + 18i at 15° from c and −0.76 + 22i at 33° from a. Depending on the polarisation, the reflectance runs from 57 to 68%, a contrast of 12 points by the unrounded values.", "The absorption of a small sphere of it in water has no strong, clear peak between 0.5 and 5 eV, but rises to 87 μm² per μm³ by 5 eV. The sphere's plasmon needs ε₁ near −3.5 and a small ε₂.", "From 1.24 eV to 1.83 eV, ε₁ is negative for one polarisation and positive for another. But to count as hyperbolic it has to be larger in size than ε₂ in both, and no such range is 0.05 eV wide. Within that stretch it comes nearest at 1.56 eV, where ε is −16 + 20i along b and 6.0 + 24i perpendicular to the bc plane."]}, "run_times": {"this_property": ["r²SCAN single point with independent-particle optics (12 atoms, 270 k-points, 135-point k-mesh for the optics, 178 bands, k·p interpolation between the k-points): 53 s on 16 vCPUs (Intel Xeon)."]}}